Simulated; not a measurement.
{"formula": "Pu2O5", "space_group": "C2/c", "property": "relaxed structure and formation energy", "method": {"name": "r²SCAN+U (U = 1 eV on Pu)", "program": "dft", "known_error": "On 18 oxides and halides of Np and Pu in our tests, each left out of the fit of its elements' energies, it missed measured formation enthalpies by 0.04 eV per atom on average, but, partly against estimated enthalpies, it put some halides 0.05 to 0.27 too low."}, "notes": ["A learned potential took the relaxation's first steps, and DFT finished it. No distortion of lower symmetry was looked for, except any that an order of spins or orbitals brings, so the crystal may be unstable against one.", "The values with spin–orbit coupling rest on a further run, with no atom moved and the spins started along c. All the others leave it out.", "The hull is built from a list of measured and predicted phases of these elements, in the same method. Most of those were relaxed by a learned potential and then loosely by DFT, which in a few left the potential's cell as it was.", "The energies of the metals with a U, and of O₂, F₂ and Cl₂, each have a shift that is fitted to measured formation enthalpies.", "The density takes Pu's mass number as 244.", "A label such as Pu1 counts that element's sites, in the structure's order.", "The formation energy is relative to Pu's fitted energy and O₂'s fitted energy.", "Our list of phases has no other structure of this formula, so none was compared.", "The moments on plutonium are the spins alone, without the orbital moment, which opposes the spin and is usually as large or larger. The real moments on plutonium, and their order, may be quite different, or they may vanish.", "Plutonium has no stable isotope, so this crystal is radioactive.", "Its gap is called direct or indirect in the zone of the magnetic cell, which is twice as large as the crystal's primitive cell and folds its bands.", "The formation energy isn't corrected for spin–orbit coupling.", "In our tests on NpO₂ and PuO₂, the gap in r²SCAN+U was 0.9 to 1.4 eV too narrow (against the measured gaps in McCleskey et al., J. Appl. Phys. 113, 013515, 2013).", "r²SCAN+U can choose the wrong magnetic order, or give one to a crystal that really has none."], "caution": "Some of these results are doubtful; see the notes after them.", "values": {"formation_energy_eV_per_atom": -3.007, "energy_above_hull_meV_per_atom": 89, "band_gap_eV": 1.4, "gap_is_direct": false, "least_direct_gap_eV": 1.41, "density_g_per_cm3": 8.38, "volume_Å3_per_atom": 16.09, "magnetic_order": "antiferromagnetic", "kind_of_order_is_decided_in_this_method": true, "net_moment_μB_per_formula_unit": 0.0, "band_gap_with_spin_orbit_eV": 1.41, "dimensions_of_bonding": 3, "is_polar": false, "nearest_neighbours_Å": {"Pu–O": 1.84}, "neighbours": {"Pu1": "6 O (2 at 1.95, 2 at 2.14 and 2 at 2.37 Å) [PuO₆ octahedron, uneven bonds, angles 82 to 98°]", "Pu2": "7 O (2 at 1.84 and 5 at 2.39 to 2.57 Å, the nearest two 178° apart) [distorted PuO₇ pentagonal bipyramid]", "O1": "3 Pu (2 at 2.14 and 1 at 2.39 Å)", "O2": "3 Pu (1 at 1.95, 1 at 2.41 and 1 at 2.57 Å)", "O3": "2 Pu at 1.84 and 2.37 Å (174° apart)"}, "shortest_distances_of_other_pairs_Å": {"Pu–Pu": 3.63}, "lowest_mixture_of_other_formulas": [{"formula": "PuO2", "space_group": "Fm-3m", "share_of_atoms": 0.857, "formation_energy_eV_per_atom": -3.613, "structure_is_from": "the Materials Project"}, {"formula": "O2", "share_of_atoms": 0.143}], "energy_above_that_mixture_meV_per_atom": 89}, "structure": {"cell": {"a": 9.28, "b": 6.547, "c": 8.208, "beta": 115.41}, "sites": [["Pu", "4a", 0, 0, 0], ["Pu", "4e", 0, 0.4575, 0.25], ["O", "4e", 0, 0.0926, 0.25], ["O", "8f", 0.0105, 0.2938, 0.9711], ["O", "8f", 0.2191, 0.4615, 0.3551]], "relaxed_in": "r²SCAN+U (U = 1 eV on Pu)", "before_relaxation": {"source": "a guess, made by putting other elements into another crystal's structure, and relaxing or resizing it with learned potentials", "space_group": "C2/c", "cell": {"a": 9.296, "b": 6.593, "c": 8.125, "beta": 115.82}, "sites": [["Pu", "4a", 0, 0, 0], ["Pu", "4e", 0, 0.4606, 0.25], ["O", "4e", 0, 0.0969, 0.25], ["O", "8f", 0.0085, 0.296, 0.9685], ["O", "8f", 0.222, 0.466, 0.3578]]}}, "notes_on_the_results": {"notes": ["Through its 6 O, Pu1 shares edges with 2 Pu, and corners with 6 Pu (Pu–O–Pu 141 to 174°). Through its 7 O, Pu2 shares edges with 4 Pu, and corners with 4 Pu.", "The relaxed crystal is itself among the listed phases, one built by analogy.", "Occupations of the f shells' natural orbitals, out of 1 for each spin, with U = 1 eV on Pu: Pu1, majority 0.99 × 2, 0.98, 0.54, 0.32, 0.22, 0.11 and minority 0.29, 0.17, 0.14, 0.08, 0.06, 0.03, 0.00; Pu2, majority 0.99 × 2, 0.98, 0.59, 0.27, 0.26, 0.08 and minority 0.40, 0.17 × 2, 0.05, 0.03, 0.01 × 2. These 5f orbitals are found without spin–orbit coupling, which would mix them, so the real states are combinations of them.", "The electrons with a U may settle in several states, and this is the lowest that a search found in this cell."]}, "run_times": {"relaxation_and_ground_state": ["The learned potential PET-OMat, first guess at the structure, which DFT may not use (14 atoms): 8 s on 4 vCPUs (Intel Xeon).", "r²SCAN+U single point, 8 runs (14 atoms, 48 k-points): from 48 s to 2.3 min (both of those: spin-polarised, light settings) on 4 vCPUs (Intel Xeon), summing to 11 min.", "r²SCAN+U single point, 14 runs: from 41 s (28 atoms, 18 k-points, spin-polarised, light settings) to 6.5 min (28 atoms, 120 k-points, spin-polarised) on 16 vCPUs (Intel Xeon), summing to 23 min.", "r²SCAN+U search for the lowest filling of the orbitals, 2 runs (spin-polarised, light settings): 1.8 min (14 atoms, 15 k-points) and 2.1 min (28 atoms, 8 k-points) on 4 vCPUs (Intel Xeon).", "r²SCAN+U relaxation, 3 runs (spin-polarised): from 6.2 min (14 atoms, 100 k-points, 8 steps) to 14 min (28 atoms, 120 k-points, 5 steps) on 16 vCPUs, summing to 29 min.", "r²SCAN+U single point with band energies, 3 runs (28 atoms, spin-polarised): from 87 s (18 k-points, bands at 10 k-points) to 9.5 min (120 k-points, bands at 113 k-points) on 16 vCPUs (Intel Xeon), summing to 18 min.", "r²SCAN+U+SOC single point with band energies (28 atoms, 18 k-points, bands at 10 k-points): 51 min on 16 vCPUs (Intel Xeon).", "Together these used 33 vCPU-hours."]}}